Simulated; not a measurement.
{"formula": "AgZnPO4", "space_group": "P2_1/c", "property": "point defect", "of": {"defect": "Mn on Zn's site"}, "method": {"name": "HSE06 supercell at one k-point, with the atoms held where r²SCAN left them after a search in PBEsol, and corrected for its size", "program": "VASP 6.6.1, with our DFT code for the band gap and the permittivities, and pydefect 0.10.1 for the correction", "known_error": "Twelve levels of V to Ni in five semiconductors, none an oxide or halide, lay 0.2 eV too near the valence band on average and up to 0.75."}, "notes": ["Charges from +3 to −1 were calculated, in a supercell of 112 atoms whose images lie 12.5 Å apart. There, at one mean-value k-point, away from Γ, VASP relaxed 29 defect structures with PBEsol, and then, with r²SCAN, the best at each charge that the defect held. A relaxation stops, often at its first step in the second functional, once it is predicted to gain under 4 meV more in the first or 8 meV in the second, and that gain is counted. One that runs out of steps may have up to 50 meV left. The size correction (after Kumagai and Oba) uses a static permittivity of 5.9 to 7.4 by axis.", "VASP then ran HSE06 on five of the defect's structures and on the perfect cell, with the atoms held. Those are the states that were stable in r²SCAN or might become so, with any other spin that lay lowest in PBEsol but that neither of the two could hold, and the hybrid hasn't tested any other charge. The valence-band top is the perfect cell's highest level, moved by r²SCAN's step from its k-point to the true top, and the gap of 3.6 eV is HSE06's by our DFT code.", "Only the nearest neighbours are listed, so longer bonds may be left out.", "The remaining notes are on the crystal's structure and ground state.", "r²SCAN puts Cu's and Ag's filled d levels too high, so such a compound's gap is typically 0.8 to 1.5 eV too narrow, and can close."], "caution": "Some of these results are doubtful; see the notes after them.", "values": {"host_band_gap_eV": 3.59, "stable_charges": [1, 0], "further_charges_may_be_stable": true, "transition_levels": [{"charges": "+1/0", "above_valence_band_eV": 0.42, "below_conduction_band_eV": 3.17}]}, "structure": {"cell": {"a": 5.119, "b": 10.447, "c": 8.871, "beta": 124.08}, "sites": [["Ag", "4e", 0.1705, 0.1058, 0.4843], ["Zn", "4e", 0.3429, 0.6579, 0.5262], ["P", "4e", 0.3853, 0.1059, 0.2066], ["O", "4e", 0.0709, 0.1221, 0.1905], ["O", "4e", 0.3509, 0.671, 0.1155], ["O", "4e", 0.351, 0.1645, 0.0377], ["O", "4e", 0.4771, 0.5371, 0.7237]], "relaxed_in": "r²SCAN", "starting_structure": "a measured one from the Crystallography Open Database"}, "ground_state": {"method": "r²SCAN", "program": "our DFT code", "energy_above_hull_meV_per_atom": 0, "magnetic_order": "none"}, "notes_on_the_results": {"notes": ["As the Fermi level rises through the gap, the defect's charge goes from +1 to 0. (+1/0) lies 0.42 eV above the valence-band top and 3.17 eV below the conduction-band bottom. No negative state was found to be stable in the gap.", "Counting from the valence-band top, the study from r²SCAN's energies, in the same gap, has (+1/0) at 0.96 eV.", "At a charge of +1, with four unpaired electrons and 97% of the atoms' spin on one Mn, it has 4 O at 1.91 Å, where Zn had 4 O at 1.94 Å. At a charge of 0, with five unpaired electrons and 97% of the atoms' spin on one Mn, it has 4 O at 2.03 Å, where Zn had 4 O at 1.94 Å.", "In HSE06 some of the charge is in a band at a charge of −1, so that state is left out.", "At a charge of +3 and +2 the run of a structure that isn't among the stable ones in r²SCAN didn't finish soundly, and is left out.", "Where Mn has a partly filled d or f shell, its levels are less sure, since its structures and spins come from semilocal functionals, and a hybrid too can misplace such a shell. At a charge of +2 a state with three unpaired electrons lay lowest in PBEsol, but had some of its charge in a band. So the one that was kept, with one unpaired electron, may be an excited state, and that charge more stable than it seems.", "HSE06 often makes so wide a gap too narrow, by a few tenths of an eV or, in the widest, by over 2 eV, so levels may lie further from one edge or both than is given, and one just inside the true gap may be missed.", "The remaining notes are on the crystal's structure and ground state.", "An estimate puts this formula's other structure higher. It rests on a stored DFT result in our DFT code's r²SCAN+rVV10, shifted by a fit to the scale of our DFT code's r²SCAN. Only the shift depends on a structure that a learned potential relaxed."]}, "run_times": {"this_property": ["Our DFT code, r²SCAN single point (28 atoms, 36 k-points): 16 s on 4 vCPUs (Intel Xeon Platinum 8488C).", "Our DFT code, HSE06 single point with band energies (28 atoms, 45 k-points, bands at 3 k-points): 7.2 min on 16 vCPUs (Intel Xeon).", "Our DFT code, r²SCAN single point with band energies (28 atoms, 72 k-points, bands at 4 k-points): 6 s on 16 vCPUs (AMD EPYC).", "Our DFT code, r²SCAN DFPT Γ-point phonons, permittivity and Born charges with their ground state (28 atoms, 54 k-points, further k-points of its own for the field's response): 3.5 min on 16 vCPUs (AMD EPYC).", "pydefect, finite-size charge corrections, 33 runs: 2 to 4 s each on 4 vCPUs, summing to 77 s.", "Its runs, timed or not, include those on the perfect crystal, and the semilocal search for the defect's structures."]}}